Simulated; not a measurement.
{"formula": "La4Sn2O", "space_group": "I4/mmm", "property": "surface energy and work function", "of": {"face": "(0 0 1)", "termination": "La, with Sn at 0.70 Å beneath it as cut"}, "method": {"name": "r²SCAN on a slab", "program": "dft", "known_error": "In our r²SCAN tests on four faces of Fe and Ni, work functions were 0.25 to 1.0 eV too low, and Fe's mean surface energy matched measurement; other magnets' are untested."}, "notes": ["The slab was started in the crystal's magnetic order, and no other was tried at the face.", "The surface stress is rough: in our test on one face of a metal, it went from 0.8 to 1.9 N/m with the mesh and the thickness.", "The cut breaks 8.5 La–Sn (3.32 Å) bonds per nm², for the two new faces together.", "The slab is bare and stoichiometric. A learned potential (PET-OMat) chose its cut and starting positions, from which r²SCAN relaxed it. A reconstruction may have been missed, and no other thickness was tried.", "The values leave out spin–orbit coupling.", "The remaining notes are on the crystal's structure and ground state.", "r²SCAN can give a metal moments that are too large, or that the real one lacks, and can choose the wrong order."], "values": {"surface_energy_J_per_m2": 0.5, "work_function_eV": 2.61, "tensile_surface_stress_averaged_over_directions_N_per_m": 1.6, "outer_atoms_move_out_from_slab_middle_A": {"La": -0.04}}, "structure": {"cell": {"a": 4.851, "c": 17.877}, "sites": [["La", "4c", 0, 0.5, 0], ["La", "4e", 0, 0, 0.1767], ["Sn", "4e", 0, 0, 0.3624], ["O", "2a", 0, 0, 0]], "relaxed_in": "r²SCAN", "starting_structure": "a calculated one from the Alexandria database", "slab": {"atoms": 14, "thickness_A": 17.9, "surface_cell": {"a": 4.85, "b": 4.85, "gamma": 90.0}}}, "ground_state": {"method": "r²SCAN", "program": "dft", "energy_above_hull_meV_per_atom": 34, "magnetic_order": "ferromagnetic"}, "notes_on_the_results": {"notes": ["Relaxing forms new La–O bonds of 2.28 Å."]}, "run_times": {"this_property": ["The learned potential PET-OMat, first guess at the structure, which DFT may not use (7 atoms): 7 s on 4 vCPUs (AMD EPYC).", "The learned potential PET-OMat, screening and relaxations of candidate slabs, 3 runs (at most 96 atoms): from 38 s (1 face) to 5.0 min (14 faces) on 16 vCPUs (AMD EPYC), summing to 6.8 min.", "r²SCAN relaxation in a fixed cell, 5 runs (spin-polarised, cell with vacuum): from 32 s (14 atoms, 64 k-points, 6 steps) to 5.6 min (42 atoms, 16 k-points, 7 steps) on 16 vCPUs (AMD EPYC), summing to 18 min.", "r²SCAN single point, 10 runs (spin-polarised): from 31 s (14 atoms, 144 k-points, cell with vacuum) to 4.7 min (42 atoms, 36 k-points, cell with vacuum) on 16 vCPUs (AMD EPYC), summing to 22 min.", "Together these used 13 vCPU-hours.", "These runs were for 5 cuts of its faces together."]}}